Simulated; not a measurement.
{"formula": "ScAlO3", "space_group": "Pnma", "property": "phonon spectrum", "method": {"name": "harmonic phonons by finite displacements in r²SCAN", "program": "The DFT code for the forces and phonopy 4.13 for the interpolation, with our own scripts for the force constants and sums", "known_error": "In our tests of r²SCAN on insulators without moments, the highest optical frequency at Γ, without any longitudinal shift, was typically 1.3% from the measured one (91 crystals) and the entropy at 298 K 1.2% (62), with nine in ten within about 6 and 4%, but one soft polar mode was 30% too low."}, "notes": ["The force constants are from frozen waves at 10 distinct wavevectors, on a superlattice that is at least 14 Å across.", "The LO–TO splitting is from Born charges and ε∞ found by perturbation theory with r²SCAN.", "The optical frequencies at Γ are without the shift of the longitudinal modes.", "The sums over the modes are given whether or not the crystal survives to each temperature, and leave out anharmonicity and thermal expansion.", "An instability between the calculated wavevectors could be missed, as could a weak one to a uniform strain.", "The Debye temperature is that of a Debye spectrum with the same mean frequency, and can lie far from the usual one, which rests on the sound waves.", "The dispersion's lines are in the reciprocal axes of the conventional cell, and run from Γ up to the wave that doubles the primitive cell. A point with * is interpolated, which is least sure for the lowest branches, and can make a real mode imaginary. At ζ = 0 the longitudinal modes have their shift for that direction.", "Wavevectors q are in the reciprocal axes of the conventional cell.", "The remaining notes are on the crystal's structure and ground state.", "The gap in r²SCAN is typically 20 to 30% too narrow, by our tests."], "values": {"has_imaginary_modes": false, "highest_frequency_cm-1": 811, "optical_frequencies_at_gamma_cm-1": [151, 206, 213, 214, 220, 225, 234, 236, 242, 249, 267, 289, 313, 318, 326, 347, 352, 353, 357, 385, 386, 402, 403, 409, 415, 423, 425, 426, 460, 462, 464, 473, 476, 484, 486, 493, 499, 503, 506, 512, 553, 556, 584, 584, 588, 590, 625, 627, 632, 632, 653, 664, 691, 696, 698, 717, 728], "highest_longitudinal_frequency_at_gamma_cm-1": 811, "frequencies_at_zone_boundary_cm-1": {"q = (0, 1/2, 0)": [120, 120, 136, 136, 168, 168, 213, 213, 231, 231, 237, 237, 275, 275, 288, 288, 335, 335, 346, 346, 364, 364, 380, 380, 385, 385, 420, 420, 438, 438, 446, 446, 468, 468, 484, 484, 503, 503, 508, 508, 524, 524, 541, 541, 574, 574, 576, 576, 621, 621, 640, 640, 644, 644, 677, 677, 730, 730, 744, 744], "q = (1/2, 0, 1/2)": [133, 133, 168, 168, 200, 200, 206, 206, 219, 219, 269, 269, 295, 295, 304, 304, 306, 306, 332, 332, 338, 338, 366, 366, 379, 379, 417, 417, 426, 426, 459, 459, 460, 460, 484, 484, 485, 485, 492, 492, 512, 512, 558, 558, 583, 583, 607, 607, 618, 618, 658, 658, 662, 662, 703, 703, 711, 711, 720, 720], "q = (1/2, 1/2, 0)": [141, 141, 141, 141, 194, 194, 194, 194, 251, 251, 251, 251, 286, 286, 286, 286, 332, 332, 332, 332, 371, 371, 371, 371, 406, 406, 406, 406, 446, 446, 446, 446, 482, 482, 482, 482, 499, 499, 499, 499, 529, 529, 529, 529, 592, 592, 592, 592, 607, 607, 607, 607, 648, 648, 648, 648, 760, 760, 760, 760], "q = (0, 0, 1/2)": [152, 152, 162, 162, 181, 181, 186, 186, 232, 232, 250, 250, 273, 273, 304, 304, 321, 321, 330, 330, 342, 342, 380, 380, 400, 400, 424, 424, 440, 440, 449, 449, 467, 467, 477, 477, 480, 480, 508, 508, 523, 523, 533, 533, 544, 544, 574, 574, 603, 603, 634, 634, 670, 670, 683, 683, 738, 738, 771, 771], "q = (1/2, 0, 0)": [152, 152, 163, 163, 195, 195, 214, 214, 219, 219, 234, 234, 263, 263, 314, 314, 319, 319, 336, 336, 365, 365, 379, 379, 388, 388, 405, 405, 418, 418, 466, 466, 472, 472, 496, 496, 507, 507, 508, 508, 529, 529, 538, 538, 565, 565, 582, 582, 624, 624, 626, 626, 655, 655, 658, 658, 728, 728, 776, 776], "q = (0, 1/2, 1/2)": [167, 167, 173, 173, 192, 192, 195, 195, 204, 204, 232, 232, 273, 273, 291, 291, 326, 326, 338, 338, 364, 364, 378, 378, 398, 398, 400, 400, 439, 439, 458, 458, 458, 458, 486, 486, 498, 498, 501, 501, 516, 516, 544, 544, 548, 548, 589, 589, 590, 590, 618, 618, 666, 666, 679, 679, 751, 751, 766, 766], "q = (1/2, 1/2, 1/2)": [175, 175, 175, 175, 188, 188, 188, 188, 249, 249, 249, 249, 295, 295, 295, 295, 321, 321, 321, 321, 343, 343, 343, 343, 396, 396, 396, 396, 444, 444, 444, 444, 485, 485, 485, 485, 502, 502, 502, 502, 521, 521, 521, 521, 579, 579, 579, 579, 644, 644, 644, 644, 672, 672, 672, 672, 730, 730, 730, 730]}, "dispersion_cm-1": {"(ζ, 0, 0)": {"ζ = 0": [0, 0, 0, 151, 206, 213, 217, 220, 225, 234, 236, 242, 249, 267, 289, 318, 326, 347, 352, 353, 357, 362, 385, 386, 403, 409, 409, 415, 423, 425, 426, 462, 464, 473, 475, 476, 484, 493, 499, 503, 506, 512, 553, 556, 575, 583, 584, 588, 625, 627, 631, 632, 641, 664, 691, 694, 698, 717, 728, 811], "ζ = 1/4*": [82, 97, 157, 163, 198, 199, 209, 218, 221, 221, 242, 242, 244, 285, 286, 295, 324, 337, 341, 351, 359, 367, 373, 392, 395, 400, 400, 409, 413, 439, 447, 465, 474, 475, 476, 489, 491, 504, 507, 510, 519, 528, 531, 551, 559, 571, 591, 595, 601, 615, 629, 645, 647, 658, 673, 683, 711, 729, 742, 801], "ζ = 1/2": [152, 152, 163, 163, 195, 195, 214, 214, 219, 219, 234, 234, 263, 263, 314, 314, 319, 319, 336, 336, 365, 365, 379, 379, 388, 388, 405, 405, 418, 418, 466, 466, 472, 472, 496, 496, 507, 507, 508, 508, 529, 529, 538, 538, 565, 565, 582, 582, 624, 624, 626, 626, 655, 655, 658, 658, 728, 728, 776, 776]}, "(0, ζ, 0)": {"ζ = 0": [0, 0, 0, 151, 213, 214, 220, 225, 234, 236, 242, 249, 252, 267, 313, 318, 322, 326, 347, 352, 353, 357, 385, 386, 402, 403, 409, 415, 423, 425, 442, 460, 464, 473, 476, 484, 486, 493, 498, 499, 503, 512, 553, 556, 583, 584, 588, 590, 614, 625, 627, 632, 653, 664, 691, 696, 698, 717, 728, 764], "ζ = 1/4*": [62, 71, 97, 153, 192, 194, 209, 210, 230, 243, 247, 249, 257, 270, 302, 311, 320, 333, 349, 350, 352, 363, 385, 385, 390, 399, 399, 427, 429, 429, 447, 455, 465, 481, 482, 485, 487, 495, 501, 506, 511, 512, 542, 568, 572, 576, 581, 584, 624, 625, 626, 631, 649, 666, 666, 692, 721, 723, 730, 759], "ζ = 1/2": [120, 120, 136, 136, 168, 168, 213, 213, 231, 231, 237, 237, 275, 275, 288, 288, 335, 335, 346, 346, 364, 364, 380, 380, 385, 385, 420, 420, 438, 438, 446, 446, 468, 468, 484, 484, 503, 503, 508, 508, 524, 524, 541, 541, 574, 574, 576, 576, 621, 621, 640, 640, 644, 644, 677, 677, 730, 730, 744, 744]}, "(0, 0, ζ)": {"ζ = 0": [0, 0, 0, 151, 206, 213, 214, 220, 225, 234, 238, 242, 249, 289, 313, 318, 326, 347, 350, 352, 353, 357, 385, 386, 402, 403, 411, 415, 425, 426, 426, 460, 462, 473, 475, 476, 484, 486, 493, 499, 503, 506, 552, 556, 583, 584, 588, 590, 625, 627, 629, 631, 653, 664, 682, 691, 696, 717, 728, 809], "ζ = 1/4*": [86, 88, 157, 168, 188, 197, 205, 215, 220, 224, 229, 243, 268, 295, 299, 303, 304, 308, 338, 339, 369, 376, 378, 381, 391, 414, 418, 428, 433, 435, 445, 456, 462, 476, 477, 480, 482, 482, 490, 499, 500, 532, 533, 545, 554, 565, 574, 577, 611, 634, 636, 642, 647, 661, 681, 692, 723, 733, 736, 798], "ζ = 1/2": [152, 152, 162, 162, 181, 181, 186, 186, 232, 232, 250, 250, 273, 273, 304, 304, 321, 321, 330, 330, 342, 342, 380, 380, 400, 400, 424, 424, 440, 440, 449, 449, 467, 467, 477, 477, 480, 480, 508, 508, 523, 523, 533, 533, 544, 544, 574, 574, 603, 603, 634, 634, 670, 670, 683, 683, 738, 738, 771, 771]}}, "density_of_states": {"bin_width_cm-1": 50, "percent_of_modes": [0, 0, 3, 7, 8, 7, 8, 9, 8, 12, 10, 7, 7, 6, 5, 2, 0]}, "mean_frequency_cm-1": 435, "mean_frequency_by_element_cm-1": {"Sc": 279, "Al": 433, "O": 488}, "debye_temperature_of_the_mean_frequency_K": 835, "widest_gap_cm-1": 0, "zero_point_energy_meV_per_atom": 80.9, "vibrational_free_energy_meV_per_atom": {"50 K": 81, "100 K": 80, "200 K": 76, "298 K": 65, "600 K": 0, "1000 K": -141}, "vibrational_entropy_J_per_K_mol_atoms": {"50 K": 0.2, "100 K": 1.8, "200 K": 7.3, "298 K": 13.3, "600 K": 27.5, "1000 K": 39.4}, "isochoric_heat_capacity_J_per_K_mol_atoms": {"50 K": 0.8, "100 K": 4.3, "200 K": 12.3, "298 K": 17.3, "600 K": 22.6, "1000 K": 24.0}, "isochoric_specific_heat_at_298_K_J_per_g_K": 0.721, "mean_on_site_force_constant_N_per_m": {"Sc": 254, "Al": 331, "O": 248}, "rms_displacement_along_one_axis_at_298_K_Å": {"Sc": 0.062, "Al": 0.055, "O": 0.064}, "rms_displacement_along_one_axis_at_0_K_Å": {"Sc": 0.04, "Al": 0.041, "O": 0.05}, "rms_displacement_by_axis_at_298_K_Å": {"Sc": {"a": 0.056, "b": 0.067, "c": 0.062}, "Al": {"a": 0.055, "b": 0.056, "c": 0.056}, "O": {"a": 0.062, "b": 0.067, "c": 0.064}}}, "structure": {"cell": {"a": 5.223, "b": 7.211, "c": 4.929}, "sites": [["Sc", "4c", 0.0695, 0.25, 0.4784], ["Al", "4a", 0, 0, 0], ["O", "4c", 0.4555, 0.25, 0.6208], ["O", "8d", 0.1947, 0.5617, 0.6915]], "relaxed_in": "r²SCAN", "starting_structure": "a measured one from the Crystallography Open Database"}, "ground_state": {"method": "r²SCAN", "program": "dft", "energy_above_hull_meV_per_atom": 15, "magnetic_order": "none"}, "notes_on_the_results": {"notes": ["The zone's boundary is listed only where a wave doubles the cell. The softest mode there has 42% of its kinetic energy on Sc, 39% on O and 19% on Al, and moves the atoms mostly along c.", "The spectrum has no gap wider than 6 cm⁻¹."]}, "run_times": {"this_property": ["r²SCAN single point, 21 runs (20 atoms, 64 k-points): 8 to 21 s each on 4 vCPUs (AMD EPYC), summing to 5.7 min.", "r²SCAN single point, 92 runs: from 13 s (40 atoms, 32 k-points) to 55 s (80 atoms, 16 k-points) on 16 vCPUs, summing to 35 min.", "r²SCAN DFPT permittivity and Born charges with their ground state (20 atoms, 72 k-points, further k-points of its own for the field's response): 7 s on 16 vCPUs (AMD EPYC).", "phonopy, phonon spectrum and thermal properties from given force constants (20 atoms): 3 s on 4 vCPUs (AMD EPYC).", "phonopy, phonon density of states from given force constants (20 atoms): 2 s on 4 vCPUs (AMD EPYC).", "phonopy, phonon dispersion from given force constants (20 atoms): 1 s on 4 vCPUs (AMD EPYC).", "Together these used 9.9 vCPU-hours."]}}